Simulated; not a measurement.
{"formula": "Sr3CuIrO6", "space_group": "C2/c", "property": "vacancy", "of": {"defect": "Ir vacancy", "charge": 0}, "method": {"name": "r²SCAN supercell, relaxed in a fixed cell", "program": "dft", "known_error": "In 25 pure metals the vacancy's energy was 0.3 eV from the measured one on average and up to 1.1 eV off, and five vacancies other than O's in compounds with a gap were 0.2 to 1.1 eV too low; no alloy or metallic compound was checked, and of magnetic compounds only two oxides, whose O vacancies were 0.3 and 0.9 eV too high."}, "notes": ["Only the neutral defect was calculated, though in a crystal with a gap a charged one may cost less.", "The values leave out spin–orbit coupling.", "The remaining notes are on the crystal's structure and ground state.", "The magnetic orders were compared without spin–orbit coupling, which is strong on Ir, and can change which is lowest.", "r²SCAN can choose the wrong magnetic order, or give one to a crystal that really has none."], "caution": "Some of these results are doubtful; see the notes after them.", "values": {"formation_energy_with_its_atom_put_in_its_element_eV": null, "element_as": null, "change_of_net_moment_muB": null}, "structure": {"cell": {"a": 9.299, "b": 9.75, "c": 6.697, "beta": 91.29}, "sites": [["Sr", "4e", 0, 0.1033, 0.25], ["Sr", "8f", 0.1858, 0.4239, 0.3762], ["Cu", "4e", 0, 0.6875, 0.25], ["Ir", "4c", 0.25, 0.25, 0], ["O", "8f", 0.057, 0.3412, 0.0353], ["O", "8f", 0.1463, 0.0757, 0.9298], ["O", "8f", 0.2109, 0.3178, 0.7159]], "relaxed_in": "r²SCAN", "starting_structure": "a measured one from the Crystallography Open Database"}, "ground_state": {"method": "r²SCAN", "program": "dft", "energy_above_hull_meV_per_atom": 0, "magnetic_order": "antiferromagnetic"}, "notes_on_the_results": {"notes": ["Those differ slightly, which adds to the error of any difference between the runs, and can by itself fail a check.", "Its energy isn't settled. It changes the moments of atoms over 5.0 Å away by up to 0.4 μB, so the supercell has left the crystal's magnetic state. In a supercell of 88 atoms that repeats every 11.3 Å, the calculation gave 3.43 eV for the vacancy, against fcc Ir (space group Fm-3m). The cell's net moment changed by 3.00 μB. A lone vacancy's energy in this crystal may be very different, so nothing here counts as a value. A learned potential (PET-OMat) gave DFT its first guess. Ten further starting structures for DFT had a new bond or two between the vacancy's anions, or one anion moved into the empty site. One of the second kind gave the lowest form.", "The remaining notes are on the crystal's structure and ground state.", "Without a U, the gap in r²SCAN of a compound with moments on an open d shell can be several times too narrow."]}, "run_times": {"this_property": ["The learned potential PET-OMat, relaxations of a supercell with a vacancy (87 atoms, 1 defect position): 2.1 min on 16 vCPUs (AMD EPYC).", "r²SCAN relaxation in a fixed cell, with its SCF unconverged (87 atoms, 8 k-points, spin-polarised): 14 min on 16 vCPUs (AMD EPYC).", "r²SCAN relaxation in a fixed cell (87 atoms, 8 k-points, spin-polarised, 12 steps): 89 min on 32 vCPUs (AMD EPYC).", "r²SCAN relaxation in a fixed cell, 4 runs (8 k-points, spin-polarised): from 28 min (87 atoms, 14 steps) to 32 min (87 atoms, 10 steps) on 16 vCPUs (AMD EPYC), summing to 2.0 h.", "r²SCAN single point, 2 runs (87 atoms, 8 k-points, spin-polarised): 4.3 to 4.4 min each on 16 vCPUs (AMD EPYC).", "r²SCAN single point, 12 runs (spin-polarised): from 17 s (22 atoms, 32 k-points) to 5.5 min (87 atoms, 36 k-points) on 16 vCPUs (AMD EPYC), summing to 20 min.", "r²SCAN relaxation in a fixed cell, 9 runs (87 atoms, 8 k-points, spin-polarised): from 2.1 min (6 steps) to 8.3 min (30 steps) on 16 vCPUs (AMD EPYC), summing to 39 min.", "Together these used 102 vCPU-hours.", "Its runs, timed or not, include those on the perfect crystal, but not any shared ones behind its element's energy."]}}